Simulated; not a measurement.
{"formula": "CsAu3S2", "space_group": "P-3m1", "property": "Seebeck coefficient against doping and temperature", "of": {"carriers": "holes"}, "method": {"name": "Boltzmann equation at a constant relaxation time, on HSE06's bands with spin–orbit coupling, as our own script fitted them to its levels and r²SCAN's", "program": "The DFT code and BoltzTraP2 26.3.1", "known_error": "In our only tests with gaps over 1 eV in r²SCAN, on three oxides and TiCoSb, whose gaps reach 2.2 eV, it fell short of all 14 measured coefficients, typically by a third."}, "notes": ["BoltzTraP2 interpolated the bands from 183 k-points that symmetry leaves distinct, and misses further points near the edges by about 3 meV.", "Each mass is that of one parabolic band with as many holes and the same conductivity or Seebeck coefficient.", "The values without an axis are for grains of all orientations side by side.", "While one sign of carrier conducts, the coefficient depends on how the relaxation time changes with energy, and not on its length. The second set of values has scattering in proportion to the density of states, which in doped crystals missed measurements by more, nearly always falling short, and sometimes had the wrong sign.", "The highest power factor is sought among the dopings of 10¹⁷ to 10²¹ per cm³ that give the coefficient the carriers' own sign, and leave the Fermi level within 0.5 eV of the gap.", "Doping only moves the Fermi level in the static crystal's bands, which is crude at 10²¹ per cm³. Phonon drag and polarons are left out, and whether the crystal can be so doped or so heated isn't calculated.", "The remaining notes are on the crystal's structure and ground state.", "The gap in r²SCAN+rVV10 is typically 20 to 30% too narrow, by our tests.", "With spin–orbit coupling a gap in r²SCAN+rVV10 is usually too narrow, so it needn't be nearer the real one than the gap without."], "caution": "The crystal's structure or ground state is in some doubt; see the notes after the results.", "structure": {"cell": {"a": 6.218, "c": 4.984}, "sites": [["Cs", "1a", 0, 0, 0], ["Au", "3f", 0.5, 0, 0.5], ["S", "2d", "1/3", "2/3", 0.2021]], "relaxed_in": "r²SCAN+rVV10", "starting_structure": "a measured one from the Crystallography Open Database"}, "values": {"net_doping_per_cm3": [1e+18, 1e+19, 1e+20, 1e+21], "seebeck_coefficient_microvolt_per_K": {"300 K": [474, 284, 119, 34], "600 K": [578, 381, 195, 67], "900 K": [637, 440, 248, 96]}, "seebeck_coefficient_with_scattering_by_density_of_states_microvolt_per_K": {"300 K": [357, 183, 75, 9], "600 K": [494, 300, 133, 19], "900 K": [560, 363, 178, 35]}, "seebeck_coefficient_by_axis_microvolt_per_K": {"a": {"300 K": [472, 284, 119, 34], "600 K": [577, 381, 195, 68], "900 K": [638, 440, 249, 98]}, "c": {"300 K": [481, 288, 121, 32], "600 K": [580, 383, 196, 61], "900 K": [636, 438, 245, 86]}}, "conductivity_over_relaxation_time_1e18_per_ohm_m_s": {"300 K": [0.056, 0.55, 5.1, 37], "600 K": [0.049, 0.49, 4.7, 35], "900 K": [0.044, 0.44, 4.2, 33]}, "conductivity_over_relaxation_time_by_axis_1e18_per_ohm_m_s": {"a": {"300 K": [0.072, 0.7, 6.5, 47], "600 K": [0.063, 0.63, 6.0, 45], "900 K": [0.056, 0.56, 5.4, 43]}, "c": {"300 K": [0.024, 0.23, 2.2, 16], "600 K": [0.021, 0.21, 2.1, 15], "900 K": [0.019, 0.19, 1.9, 14]}}, "fermi_level_below_the_valence_band_top_eV": {"300 K": [-0.06, 0.0, 0.09, 0.33], "600 K": [-0.2, -0.08, 0.06, 0.32], "900 K": [-0.37, -0.19, 0.01, 0.29]}, "conductivity_mass_in_electron_masses": {"300 K": [0.51, 0.52, 0.55, 0.77], "600 K": [0.57, 0.58, 0.6, 0.8], "900 K": [0.64, 0.64, 0.67, 0.85]}, "seebeck_mass_in_electron_masses": {"300 K": [0.86, 0.9, 0.96, 1.1], "600 K": [0.96, 0.97, 0.99, 1.1], "900 K": [1.0, 1.0, 1.0, 1.1]}, "highest_power_factor_over_relaxation_time_1e10_W_per_m_K2_s": {"300 K": 7.4, "600 K": 19, "900 K": 34}, "doping_at_that_power_factor_per_cm3": {"300 K": 8e+19, "600 K": 2e+20, "900 K": 4e+20}, "seebeck_coefficient_at_that_power_factor_microvolt_per_K": {"300 K": 137, "600 K": 139, "900 K": 141}, "gap_of_these_bands_eV": 2.41}, "ground_state": {"method": "r²SCAN+rVV10", "program": "dft", "energy_above_hull_meV_per_atom": 0, "magnetic_order": "none"}, "notes_on_the_results": {"notes": ["The bands are r²SCAN's, corrected by a fit to HSE06's own levels at 62 k-points. Near the edges the fit misses a point that is left out of it by about 12 meV, on average.", "The bands have a gap of 2.41 eV, against a gap of 1.94 eV in r²SCAN with spin–orbit coupling.", "Within 0.3 eV of their top, the valence bands have maxima at A (one valley) and at A (one valley, 0.04 eV lower). Valleys with a barrier of under 15 meV between them count as one.", "The remaining notes are on the crystal's structure and ground state.", "Learned potentials relaxed some other structures of this formula and put them higher, and DFT didn't calculate them, so one may still be lower."]}, "run_times": {"this_property": ["r²SCAN single point, 2 runs (6 atoms): 5 s (80 k-points) and 7 s (252 k-points) on 4 vCPUs (AMD EPYC).", "r²SCAN single point with band energies, 2 runs (6 atoms, 80 k-points): 5 s (bands at 18 k-points) and 9 s (bands at 69 k-points) on 4 vCPUs (AMD EPYC).", "r²SCAN+SOC single point with band energies, 3 runs (6 atoms, 80 k-points): from 12 s (bands at 37 k-points) to 22 s (bands at 120 k-points) on 16 vCPUs (Intel Xeon), summing to 46 s.", "r²SCAN+SOC single point with band energies, 2 runs (6 atoms, 80 k-points): 13 s (bands at 4 k-points) and 18 s (bands at 10 k-points) on 4 vCPUs (Intel Xeon).", "Gaussian-process model of a hybrid's correction to the bands, 4 runs: 1 to 2 s each on 4 vCPUs (AMD EPYC), summing to 5 s.", "HSE06+SOC single point with band energies, 3 runs (6 atoms, 36 k-points, light settings): from 83 s to 2.2 min (both of those: bands at 16 k-points) on 16 vCPUs (Intel Xeon), summing to 5.7 min.", "BoltzTraP2, band interpolation and Boltzmann transport (6 atoms, 5 bands, 183 irreducible k-points): 4 s on 4 vCPUs (AMD EPYC).", "BoltzTraP2, band interpolation and search for valleys (6 atoms, 5 bands, 183 irreducible k-points): 3 s on 4 vCPUs (AMD EPYC).", "Together these used 1.8 vCPU-hours."]}}